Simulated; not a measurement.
{"formula": "CsH2SI", "space_group": "Pmma", "property": "spin–orbit splittings at the band edges", "method": {"name": "r²SCAN with spin–orbit coupling", "program": "dft", "known_error": "In our tests on 11 semiconductors with no atom heavier than tellurium, r²SCAN's split-off energies were typically 5% under the measured ones (in Carrier and Wei, arXiv:cond-mat/0403409), while its gaps are usually too narrow, and its spin splittings have had only one test against measurement (Sakano et al., arXiv:1205.3005)."}, "notes": ["The bands, and so the gap, were made self-consistent with spin–orbit coupling, with no atom moved.", "The crystal has an inversion, which with time reversal keeps every level twofold, so no band's spins are split.", "The remaining notes are on the crystal's structure and ground state.", "The gap in r²SCAN+rVV10 is typically 20 to 30% too narrow, by our tests.", "With spin–orbit coupling a gap in r²SCAN+rVV10 is usually too narrow, so it needn't be nearer the real one than the gap without."], "caution": "The crystal's structure or ground state is in some doubt; see the notes after the results.", "values": {"r²SCAN_gap_without_the_coupling_eV": 4.23, "r²SCAN_gap_with_the_coupling_eV": 4.04, "valence_top_at": "Γ", "conduction_bottom_at": "Γ", "valence_spin_splitting_meV": 0, "valence_spin_splitting_coefficient_α_eV_Å": 0, "conduction_spin_splitting_meV": 0, "conduction_spin_splitting_coefficient_α_eV_Å": 0}, "structure": {"cell": {"a": 10.444, "b": 5.595, "c": 5.596}, "sites": [["Cs", "2a", 0, 0, 0], ["H", "4k", 0.25, 0.1779, 0.3657], ["S", "2e", 0.25, 0, 0.5314], ["I", "2f", 0.25, 0.5, -0.0002]], "relaxed_in": "r²SCAN+rVV10", "starting_structure": "a calculated one, made by putting other elements into a structure from the Materials Project or the Crystallography Open Database and relaxing it with the learned potential PET-OMat"}, "ground_state": {"method": "r²SCAN+rVV10", "program": "dft", "energy_above_hull_meV_per_atom": 40, "magnetic_order": "none"}, "notes_on_the_results": {"notes": ["Without the coupling, neither edge is a threefold level that lies clear of the other bands, so no split-off energy is given.", "The remaining notes are on the crystal's structure and ground state.", "The crystal's relaxation moved far from the starting structure."]}, "run_times": {"this_property": ["r²SCAN single point, 2 runs (10 atoms): 8 s (36 k-points) and 17 s (144 k-points) on 4 vCPUs (Intel Xeon).", "r²SCAN single point with band energies (10 atoms, 36 k-points, bands at 72 k-points): 7 s on 16 vCPUs (Intel Xeon).", "r²SCAN single point with band energies (10 atoms, 36 k-points, bands at 8 k-points): 10 s on 4 vCPUs (Intel Xeon).", "r²SCAN+SOC single point with band energies (10 atoms, 36 k-points, with a search for the band edges over many further k-points): 9 s on 16 vCPUs (Intel Xeon).", "Together these used 6.6 vCPU-minutes."]}}